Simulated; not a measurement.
{"formula": "ZrRuRhPt", "space_group": "Pmmm", "property": "electric field gradients and quadrupole couplings", "method": {"name": "r²SCAN", "program": "dft", "known_error": "These runs use's own PAW data, which differ from the ground state's."}, "notes": ["The gradients are for atoms at rest. Vzz is the tensor's principal value of largest size. A coupling is the size of eQVzz/h, for the isotope's tabulated quadrupole moment Q (Stone, IAEA, INDC(NDS)-0833, 2021).", "Spin–orbit coupling is left out, which can move the gradients at and beside Pt. In our tests it moved some heavy elements' by next to nothing, and Bi's in Bi₂Se₃ by over half.", "We haven't compared a gradient at Pt with measurement, so the known error doesn't cover it."], "caution": "Some of these results are doubtful; see the notes after them.", "structure": {"cell": {"a": 3.9, "b": 3.954, "c": 4.016}, "sites": [["Zr", "1a", 0, 0, 0], ["Ru", "1f", 0.5, 0.5, 0], ["Rh", "1d", 0.5, 0, 0.5], ["Pt", "1g", 0, 0.5, 0.5]], "relaxed_in": "r²SCAN", "starting_structure": "a calculated one from the Alexandria database"}, "values": {"sites": {"Zr": {"Vzz_1e21_V_per_m2": -0.81, "asymmetry": 0.89, "isotope": "91Zr", "quadrupole_coupling_size_MHz": 3.44, "highest_NQR_line_MHz": 0.927}, "Ru": {"Vzz_1e21_V_per_m2": -2.87, "asymmetry": 0.72, "isotope": "101Ru", "quadrupole_coupling_size_MHz": 32.0, "highest_NQR_line_MHz": 8.85}, "Rh": {"Vzz_1e21_V_per_m2": -3.42, "asymmetry": 0.3}, "Pt": {"Vzz_1e21_V_per_m2": -8.23, "asymmetry": 0.3, "Vzz_axis": "along a"}}}, "ground_state": {"method": "r²SCAN", "program": "dft", "energy_above_hull_meV_per_atom": 58, "magnetic_order": "none"}, "notes_on_the_results": {"notes": ["By Löwdin's projections in the DFT code, Pt's d orbitals hold 8.84 electrons, and dxy + dx²−y² − (dxz + dyz)/2 − dz² is +0.03, with z along the axis of Vzz. These counts move charge from anions to cations, so they compare only between sites with like neighbours, and to about 0.03 electron. A positive imbalance makes Vzz more positive, but uneven p orbitals, which aren't counted, often outweigh it.", "The gradient at Pt is what is left of large parts that cancel.", "At Zr, Ru and Rh, a coarser mesh of k-points may change the gradient by up to a quarter, or by 0.04 × 10²¹ V/m² where it is small.", "Where the asymmetry is near 1, Vzz's sign and axis say little."]}, "run_times": {"this_property": ["r²SCAN single point with electric field gradients (4 atoms, 16,000 k-points): 1.7 min on 4 vCPUs (Intel Xeon).", "r²SCAN single point with electric field gradients on a coarser k-mesh as a check (4 atoms, 6,300 k-points): 2.6 min on 4 vCPUs (Intel Xeon).", "r²SCAN single point (4 atoms, 3,432 k-points): 57 s on 4 vCPUs (Intel Xeon).", "Together these used 21 vCPU-minutes."]}}